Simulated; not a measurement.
{"formula": "Sc2BC2", "space_group": "I4/mmm", "property": "electron–phonon coupling and superconductivity", "method": {"name": "Harmonic phonons and their coupling to the electrons by linear response in r²SCAN, without spin–orbit coupling, and then the isotropic Eliashberg equations, with an assumed μ* of 0.13, the conventional value (arXiv:cond-mat/9604124), which we take at the phonons' root mean square energy", "program": "dft", "known_error": "In our tests on 39 superconductors it gave 0.3 to 5.5 times the measured transition temperature, and typically 1.3 times, on 20 its λ was typically 1.5 times the value inferred from experiment, and a few metals that hardly superconduct, or don't, got transitions of up to 12 K."}, "notes": ["The mesh of phonons stands for a supercell 13 Å wide. The electrons' smearing of 0.4 eV, with which the phonons were calculated, can hide a weak charge-density wave. For the sums over the Fermi surface, the phonons and their coupling were interpolated onto a much denser mesh.", "A transition temperature of zero means that none was found down to 0.1 K."], "values": {"electron_phonon_coupling_lambda": 0.31, "lambda_by_the_element_that_moves": {"Sc": 0.15, "B": 0.05, "C": 0.1}, "three_lowest_branches_share_of_lambda_percent": 21, "most_strongly_coupled_share_of_the_zone_that_gives_half_of_lambda_percent": 41, "superconducting_temperature_K": 0.0, "superconducting_temperature_at_other_mu_star_K": {"0.10": 0.25, "0.16": 0}, "superconducting_temperature_anisotropic_K": 0.0, "sommerfeld_coefficient_with_phonon_enhancement_mJ_per_K2_per_mol_of_formula_units": 5.2, "states_of_both_spins_at_fermi_level_per_eV_per_atom": 0.34, "plasma_energy_eV": 3.9, "root_mean_square_fermi_speed_1e6_m_per_s": 0.45, "coupling_weighted_logarithmic_mean_phonon_energy_meV": 43, "coupling_weighted_root_mean_square_phonon_energy_meV": 56, "lambda_times_mean_square_phonon_energy_meV2": 960, "phonon_energy_below_which_half_of_lambda_lies_meV": 40, "highest_phonon_energy_meV": 170}, "structure": {"cell": {"a": 3.334, "c": 10.655}, "sites": [["Sc", "4e", 0, 0, 0.3476], ["B", "2a", 0, 0, 0], ["C", "4e", 0, 0, 0.1386]], "relaxed_in": "r²SCAN", "starting_structure": "a calculated one from the Materials Project"}, "ground_state": {"method": "r²SCAN", "program": "dft", "energy_above_hull_meV_per_atom": 0, "magnetic_order": "none"}, "notes_on_the_results": {"notes": ["With an eighth of the points on the mesh for the Fermi surface, λ comes out within 1%. The full mesh's density of states is within 3% of the converged one. The phonons' own mesh wasn't refined. At q = (0.5, 0, 0.5) in the reciprocal axes of the cell that is given, where a distortion would double the primitive cell, the phonons are merely interpolated, so an instability there could be missed."]}, "run_times": {"this_property": ["r²SCAN single point, 2 runs (5 atoms): 4 s (147 k-points) and 8 s (1,728 k-points) on 4 vCPUs (AMD EPYC).", "r²SCAN relaxation (5 atoms, 800 k-points, 3 steps): 8 s on 4 vCPUs (AMD EPYC).", "r²SCAN DFPT electron–phonon coupling with its ground state, Boltzmann resistivity and Eliashberg equations (5 atoms, 256 k-points, 32-point q-mesh, 6,912-point fine k- and q-mesh): 38 min on 16 vCPUs (AMD EPYC).", "Together these used 10 vCPU-hours."]}}